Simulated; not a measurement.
{"formula": "V6Cr5Ru", "space_group": "Immm", "property": "magnetocrystalline anisotropy and orbital moments", "method": {"name": "r²SCAN with spin–orbit coupling, in the projected form, by second variation, summed by tetrahedra, without the spins' canting", "program": "dft", "known_error": "On 20 ferromagnetic metals in our tests, given their measured structures and orders, it had the measured easy direction for 16 and the anisotropy constant within a factor of two for 10, but another order can reverse its sign. r²SCAN has no unique form for spins that can tilt. On 60 random magnets with small cells, in the DFT code but with smearing, older PAW data and coarser k-meshes, the spin–orbit part in its multicollinear form, which we trust less, differed from the projected form's by a median of 21%, and had the other sign for 6."}, "notes": ["In the calculated order, spins are opposed in all of the Cr3–V2 pairs at 2.52 Å and in all of the Cr2–V1 pairs at 2.53 Å. An element's sites are numbered as they come in the structure. The real crystal's pattern can be another.", "The anisotropy is for 0 K, and includes the dipolar energy. We haven't tested the orbital moments against measurements.", "The remaining notes are on the crystal's structure and ground state.", "r²SCAN puts the magnetic metals Cr, Fe and Co too low in energy beside many of their compounds, so one that has been made can seem unstable, most of all where that element is among its competing phases.", "r²SCAN can give a metal moments that are too large, or that the real one lacks, and can choose the wrong order."], "caution": "Some of these results are doubtful; see the notes after them.", "values": {"anisotropy_constant_MJ_per_m3": 0.012, "anisotropy_energy_meV_per_magnetic_atom": 0.001, "easy_axis": "b", "direction_is_clear_of_the_k_point_error": false, "spin_magnetisation_T": 0.19, "orbital_moments_μB": {"spins along b": {"V1": -0.017, "V2": -0.017, "Cr1": -0.005, "Cr2": -0.007, "Cr3": -0.003, "Ru": 0.019}, "spins along c": {"V1": -0.019, "V2": -0.015, "Cr1": -0.002, "Cr2": -0.007, "Cr3": -0.005, "Ru": 0.019}}}, "structure": {"cell": {"a": 4.176, "b": 5.904, "c": 12.484}, "sites": [["V", "4g", 0, 0.2463, 0], ["V", "8l", 0, 0.2515, 0.3321], ["Cr", "2b", 0, 0.5, 0.5], ["Cr", "4i", 0, 0, 0.1662], ["Cr", "4j", 0.5, 0, 0.3324], ["Ru", "2c", 0.5, 0.5, 0]], "relaxed_in": "r²SCAN", "starting_structure": "a calculated one from the Alexandria database"}, "ground_state": {"method": "r²SCAN", "program": "dft", "energy_above_hull_meV_per_atom": 32, "magnetic_order": "ferrimagnetic"}, "notes_on_the_results": {"notes": ["Spin–orbit coupling is added to the collinear state by second variation. In r²SCAN the spin moments within atomic spheres are V1 −0.97, V2 −1.00, Cr1 1.69, Cr2 1.62, Cr3 1.71, Ru 0.42 μB. The magnetic atoms are taken to be those of V1, V2, Cr1, Cr2 and Cr3.", "The easiest direction comes out as b. Spins along c cost 0.0010 meV per magnetic atom more, and along a, the hardest, 0.0010. The barrier between the first two is K = 0.0116 MJ/m³, to within about 0.0080 from the k-points and how they are summed. K is too near its error, so which direction is easier isn't settled.", "In meV per magnetic atom, the energy along c less that along b is made of +0.0000 from spin–orbit coupling in second variation with smearing, +0.0010 from removing the smearing and +0.0001 from the dipolar fields between the atoms (without a sample's shape). Half the change in each element's spin–orbit energy is V +0.0021, Cr +0.0007, Ru −0.0026. That splits what two elements cause together equally between them, and would add up to the first part if second order were exact. The shares leave out what removing the smearing adds, so they are at best a rough guide to which element causes the anisotropy.", "Orbital moments are means over a site's atoms, projected on orthogonalised (Löwdin) atomic orbitals, in second variation, and positive where parallel to the atom's spin.", "The anisotropy field 2|K|/M would be 0.155 T and the hardness 0.64, but no field, magnetic hardness or energy product is given as a value, since K's sign isn't settled.", "The elements' parts nearly cancel, so second variation may be far off a self-consistent result.", "The dipolar part is summed over the spin density of the run without spin–orbit coupling. It leaves out each atom's field on itself, taking an atom to be all the points that lie nearest to it.", "In its projected form, r²SCAN sees the spin density only along the direction that is being tested, so a tilt of the spins away from that direction has no exchange field. Symmetry lets the spins cant when they lie along some of these directions. The projected form leaves out the energy of that canting, which can exceed the whole anisotropy, and reverse its sign.", "By the DFT code's own check, second variation's spin–orbit part may be off even in sign, through terms of higher order in the coupling or too coarse a k-mesh.", "The finest k-mesh has 1,944 points. The directions' energies are summed on it by tetrahedra, which have no smearing but converge more slowly with the k-mesh. The density, the spin and orbital moments and the elements' shares have a Gaussian smearing of 0.1 eV. The PAW data and the cutoff, of 528 eV, are the defaults of the DFT code."]}, "run_times": {"this_property": ["r²SCAN single point (12 atoms, 243 k-points, spin-polarised): 20 s on 4 vCPUs (Intel Xeon).", "NumPy and SciPy, dipolar sum over the spin density: 4 s on 4 vCPUs (Intel Xeon).", "r²SCAN single point with force-theorem magnetic anisotropy, continued from the converged state (12 atoms, 243 k-points, 1,944-point k-mesh for the non-self-consistent bands, spin-polarised): 3.8 min on 4 vCPUs (Intel Xeon).", "Together these used 17 vCPU-minutes."]}}